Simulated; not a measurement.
{"formula": "SrSnVF6", "space_group": "P-31c", "property": "electronic permittivity and Born charges", "method": {"name": "HSE06 perturbation theory, with the ions held, on the structure from r²SCAN+U (U = 1 eV on V), in its magnetic order", "program": "dft", "known_error": "In our tests of HSE06 on 15 magnetic insulators, beside four in which it gave no value or didn't finish, the electronic permittivity was typically 6% from the measured one, and no crystal's mean error was much over 10%, except in two compounds of Eu, whose values were 20 and 51% too high."}, "notes": ["The indices and the reflectance, at normal incidence, hold well below the gap and above the vibrations, and the polarisability is by Clausius and Mossotti's relation. A single permittivity is a mean over directions, and the single index and the reflectance follow from the mean electronic permittivity. The principal indices are listed lowest first, and the birefringence is their spread.", "Tensors have x along a and y in the plane of a and b, and a Born tensor is that of the atom at its site's listed position, with a row for each direction of the field.", "The values leave out spin–orbit coupling.", "The remaining notes are on the crystal's structure and ground state.", "In our tests on five chlorides and bromides, the gap in r²SCAN with a U was up to 1.5 eV too narrow. We have tested no fluoride, whose gap may be several eV too narrow.", "r²SCAN+U can choose the wrong magnetic order, or give one to a crystal that really has none."], "caution": "Some of these results are doubtful; see the notes after them.", "values": {"electronic_permittivity": 2.63, "refractive_index": 1.62, "principal_refractive_indices": [1.605, 1.628, 1.628], "birefringence": 0.023, "reflectance_below_the_gap": 0.056, "electronic_polarisability_Å3_per_formula_unit": 12.1, "electronic_permittivity_tensor": [[2.65, 0, 0], [0, 2.65, 0], [0, 0, 2.58]], "born_charges_e": [{"site": "Sr", "mean": 2.56, "tensor": [[2.72, 0, 0], [0, 2.72, 0], [0, 0, 2.23]]}, {"site": "Sn", "mean": 3.14, "tensor": [[3.38, -0.05, 0], [0.05, 3.38, 0], [0, 0, 2.66]]}, {"site": "V", "mean": 2.13, "tensor": [[2.2, 0, 0], [0, 2.2, 0], [0, 0, 1.98]]}, {"site": "F", "mean": -1.3, "tensor": [[-1.07, 0.14, 0.22], [0.19, -1.7, -0.68], [0.26, -0.77, -1.15]]}]}, "structure": {"cell": {"a": 6.027, "c": 9.13}, "sites": [["Sr", "2c", "1/3", "2/3", 0.25], ["Sn", "2b", 0, 0, 0], ["V", "2d", "2/3", "1/3", 0.25], ["F", "12i", 0.0412, 0.3671, 0.6297]], "relaxed_in": "r²SCAN+U (U = 1 eV on V)", "starting_structure": "a calculated one from the Alexandria database"}, "ground_state": {"method": "r²SCAN+U", "program": "dft", "energy_above_hull_meV_per_atom": 162, "magnetic_order": "ferromagnetic", "kind_of_order_is_decided_in_this_method": false}, "notes_on_the_results": {"notes": ["Where the gap without exact exchange is narrow or closed, as it is here, HSE06's electronic permittivity can be far off.", "The structure's stability wasn't tested in HSE06. In r²SCAN+U a vibration at Γ is imaginary, at 102i cm⁻¹.", "The remaining notes are on the crystal's structure and ground state.", "The magnetic order is undecided, since the lowest states are too close to rank with confidence."]}, "run_times": {"this_property": ["HSE06 single point (18 atoms, 18 k-points, spin-polarised): 47 s on 16 vCPUs (Intel Xeon).", "HSE06 DFPT permittivity and Born charges with their ground state (18 atoms, 18 k-points, further k-points of its own for the field's response, spin-polarised): 5.5 min on 32 vCPUs (Intel Xeon).", "Together these used 3.1 vCPU-hours."]}}